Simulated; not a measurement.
{"formula": "La7Ni3", "space_group": "P6_3mc", "property": "phonon-limited electrical resistivity", "method": {"name": "Harmonic phonons and their coupling to the electrons by linear response in r²SCAN, without spin–orbit coupling, and then the Boltzmann equation, whose result our own script scales to the converged plasma energy", "program": "dft", "known_error": "In our tests it gave 0.35 to 1.6 times the measured resistivities of 37 compounds, and typically 0.85 times."}, "notes": ["The mesh of phonons stands for a supercell 13 Å wide. The electrons' smearing of 0.4 eV, with which the phonons were calculated, can hide a weak charge-density wave. For the sums over the Fermi surface, the phonons and their coupling were interpolated onto a much denser mesh.", "The resistivity that is given without an axis is the inverse of the conductivity's mean over directions, the mean free path is a mean too, and the plasma energy a root mean square.", "In our tests on 20 superconductors, λ in r²SCAN was typically 1.5 times the value inferred from experiment."], "caution": "Some of these results are doubtful; see the notes after them.", "values": {"resistivity_300K_microohm_cm": 380, "resistivity_by_axis_300K_microohm_cm": {"a": 460, "c": 280}, "resistivity_rise_300K_percent_per_K": 0.34, "resistivity_77K_microohm_cm": 88, "resistivity_of_8nm_wire_along_best_of_three_axes_300K_microohm_cm": 310, "current_weighted_mean_free_path_300K_nm": 0.89, "drude_lifetime_300K_fs": 4.0, "electronic_thermal_conductivity_by_wiedemann_franz_300K_W_per_m_K": 1.9, "plasma_energy_eV": 1.8, "plasma_energy_by_axis_eV": {"a": 1.6, "c": 2.1}, "root_mean_square_fermi_speed_1e6_m_per_s": 0.2, "states_of_both_spins_at_fermi_level_per_eV_per_atom": 0.9, "electron_phonon_coupling_lambda": 1.17, "transport_electron_phonon_coupling": 1.15, "phonon_energy_below_which_half_of_the_transport_coupling_lies_meV": 6.8, "phonon_energy_below_which_half_of_the_resistivity_at_77K_lies_meV": 6.5}, "structure": {"cell": {"a": 10.026, "c": 6.533}, "sites": [["La", "2b", "1/3", "2/3", 0], ["La", "6c", 0.1257, 0.8743, 0.2274], ["La", "6c", 0.4627, 0.5373, 0.546], ["Ni", "6c", 0.1873, 0.8127, 0.7703]], "relaxed_in": "r²SCAN", "starting_structure": "a measured one from the Crystallography Open Database"}, "ground_state": {"method": "r²SCAN", "program": "dft", "energy_above_hull_meV_per_atom": 0, "magnetic_order": "none"}, "notes_on_the_results": {"notes": ["The density of states is averaged over much less than 0.1 eV, and a mean over that range differs from it.", "In μΩ cm, the resistivity is 1207 times the transport coupling, λ_tr, over the square of the plasma energy in eV, times 0.99 for how fully 300 K excites the phonons, and times 0.88 for the rest: the current favours the states that scatter least, and the bands change within kT of the Fermi level. The rise with temperature and the value at 77 K are by Ziman's formula, which at 77 K lay 10 to 80% above the full Boltzmann equation in our tests.", "The mean free path is so short that a real crystal's resistivity would begin to saturate, below the value given. The wire is a square one along c, the best of three directions at right angles, whose walls scatter every electron diffusely. Wires in other directions may differ: in our two tests on cubic metals, they gave up to 7% more in NiAl, and about twice as much in ReO₃.", "The mean free path isn't scaled to the converged plasma energy, and its convergence with the mesh for the Fermi surface wasn't checked. With an eighth of the points on the mesh for the Fermi surface, the resistivity comes out within 1%, and the wire's differs by under 1%. The density of states on the mesh for the Fermi surface is 6% above the converged one, so λ is probably about as much too high. The figure that is given for the states at the Fermi level is the converged one, and not the mesh's. The phonons' own mesh wasn't refined."]}, "run_times": {"this_property": ["r²SCAN single point (20 atoms, 36 k-points): 49 s on 4 vCPUs (AMD EPYC).", "r²SCAN single point (20 atoms, 200 k-points): 28 s on 16 vCPUs (AMD EPYC).", "r²SCAN relaxation (20 atoms, 96 k-points, 2 steps): 24 s on 16 vCPUs (AMD EPYC).", "r²SCAN DFPT electron–phonon coupling with its ground state, Boltzmann resistivity and Eliashberg equations (20 atoms, 6×6×6 k-mesh, 2×2×2 q-mesh, 14×14×14 fine k- and q-mesh): 35 min on 60 vCPUs (AMD EPYC).", "Together these used 36 vCPU-hours."]}}